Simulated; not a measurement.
{"formula": "La3Pt3Bi4", "space_group": "I-43d", "property": "surface energy and work function", "of": {"face": "(1 1 0)", "terminations": ["2 Bi, with LaPt at 0.90 Å beneath it as cut", "LaPt, with Bi at 0.32 Å beneath it as cut"]}, "method": {"name": "r²SCAN+rVV10 on a slab", "program": "dft", "known_error": "In our r²SCAN tests, work functions were 0.2 eV too low on average and up to 0.7 (37 faces of 16 crystals), and five elements' mean surface energies within 21% of measurement; compounds' are untested."}, "notes": ["The surface stress is rough: in our test on one face of a metal, it went from 0.8 to 1.9 N/m with the mesh and the thickness.", "The cut breaks 16.4 La–Bi (3.51 to 3.53 Å), 6.8 Pt–Bi (2.85 Å) and 5.5 La–Pt (3.11 Å) bonds per nm², for the two new faces together.", "The slab's two sides differ, so its energy and stress are their means, and any pair of numbers is in the order of the terminations.", "The slab is bare and stoichiometric. A learned potential (PET-OMat) chose its cut and starting positions, from which r²SCAN+rVV10 relaxed it, with its middle held. A reconstruction may have been missed, and no other thickness was tried.", "The values leave out spin–orbit coupling."], "caution": "Some of these results are doubtful; see the notes after them.", "values": {"mean_surface_energy_J_per_m2": 1.06, "work_function_eV": [4.37, 3.71], "mean_tensile_surface_stress_averaged_over_directions_N_per_m": 0.7, "outer_atoms_move_out_from_slab_middle_A": [{"Bi": {"least": -0.03, "greatest": 0.2}}, {"La": -0.28, "Pt": -0.34}]}, "structure": {"cell": {"a": 10.172}, "sites": [["La", "12a", 0.375, 0, 0.25], ["Pt", "12b", 0.875, 0, 0.25], ["Bi", "16c", 0.0845, 0.0845, 0.0845]], "relaxed_in": "r²SCAN+rVV10", "starting_structure": "a calculated one from the Materials Project", "slab": {"atoms": 40, "thickness_A": 14.4, "surface_cell": {"a": 8.81, "b": 8.81, "gamma": 109.5}}}, "ground_state": {"method": "r²SCAN+rVV10", "program": "dft", "energy_above_hull_meV_per_atom": 9, "magnetic_order": "none"}, "notes_on_the_results": {"notes": ["Relaxing forms new Bi–Bi bonds of 3.11 Å.", "It moves Bi atoms by up to 1.2 Å, so the values are of a face that has rearranged, and may no longer end as it was cut.", "Another cut of this face gives 0.97 J/m²."]}, "run_times": {"this_property": ["The learned potential PET-OMat, first guess at the structure, which DFT may not use (20 atoms): 11 s on 4 vCPUs (AMD EPYC).", "The learned potential PET-OMat, screening and relaxations of candidate slabs, 3 runs (at most 112 atoms): from 42 s (1 face) to 3.8 min (7 faces) on 16 vCPUs, summing to 5.3 min.", "r²SCAN+rVV10 relaxation in a fixed cell, 6 runs (cell with vacuum): from 2.2 min (40 atoms, 25 k-points, 5 steps) to 8.9 min (60 atoms, 16 k-points, 13 steps) on 16 vCPUs (AMD EPYC), summing to 25 min.", "r²SCAN+rVV10 relaxation in a fixed cell (40 atoms, 25 k-points, cell with vacuum, 6 steps): 8 s on one H100 GPU.", "r²SCAN+rVV10 single point, 9 runs: from 72 s (20 atoms, 448 k-points) to 3.8 min (60 atoms, 28 k-points, cell with vacuum) on 16 vCPUs (AMD EPYC), summing to 23 min.", "r²SCAN+rVV10 single point (40 atoms, 49 k-points, cell with vacuum): 8 s on one H100 GPU.", "Together these used 14 vCPU-hours and 16 s of an H100.", "These runs were for 7 cuts of its faces together."]}}